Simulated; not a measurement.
{"formula": "Rh3Cu7", "space_group": "C2/m", "property": "orbital make-up of the electronic states", "method": {"name": "r²SCAN, with Löwdin's projections of the states", "program": "our DFT code", "known_error": "In our tests on 61 crystals, our DFT code and VASP agreed within 0.05 eV on a centre and 1 point on a share nine times in ten, but another choice of orbitals often changes a share by 10 to 60% of itself, and typically moves a centre by 0.1 eV, or by 0.3 for an early metal's d and 0.7 for a metal's p."}, "notes": ["Our DFT code projects the states on free atoms' orbitals, made orthogonal by Löwdin's method, and our own script averages over energy, so counts and shares are approximate.", "A shell's centre is the mean energy of the middle 80% of its filled states, over all its element's atoms, and its marks are the means around their 10% and 90% points. Its count includes its share of the bonds, so a formally empty shell has one too.", "Energies are from the Fermi level, and states are counted down to −12 eV. A shell may have gaps between its marks, so its centre is a mean and needn't be a level. Weight in a distant band can pull a mark far out, and the centre too.", "Densities of states are of both spins, and are converged to about 5%, except beside narrow peaks and in dips. Those at the Fermi level are averaged over about 0.1 eV, so beside a steep edge they take in its tail.", "The rest of the states lies in shells that aren't named, such as most elements' outer s, or in no orbital, as between the atoms. Most metals' empty p shells aren't projected on, so their neighbours' counts and shares take in part of that weight."], "values": {"filled_shells": {"Rh 4d": {"electrons_per_atom": 8.5, "centre_eV": -2.3, "lower_mark_eV": -4.8, "upper_mark_eV": -0.4}, "Cu 3d": {"electrons_per_atom": 9.7, "centre_eV": -2.67, "lower_mark_eV": -4.2, "upper_mark_eV": -1.1}}, "states_at_the_fermi_level_per_eV_per_atom": 0.94, "mean_states_per_eV_per_atom_in_ranges_from_the_fermi_level": {"−1.5 to 0 eV": 1.47, "−0.3 to 0 eV": 1.09, "0 to 0.3 eV": 0.67, "0 to 1.5 eV": 0.37}, "shares_at_the_fermi_level_percent": {"Rh 4d": 58, "Cu 3d": 28, "the rest": 14}, "states_at_the_fermi_level_per_eV_per_atom_of_its_element": {"Rh 4d": 1.8, "Cu 3d": 0.38}}, "structure": {"cell": {"a": 13.194, "b": 3.668, "c": 5.175, "beta": 101.63}, "sites": [["Rh", "2a", 0, 0, 0], ["Rh", "4i", 0.1976, 0, 0.6007], ["Cu", "2c", 0, 0, 0.5], ["Cu", "4i", 0.1996, 0, 0.0977], ["Cu", "4i", 0.3998, 0, 0.1944], ["Cu", "4i", 0.4017, 0, 0.6975]], "relaxed_in": "r²SCAN", "starting_structure": "a calculated one from the Alexandria database"}, "ground_state": {"method": "r²SCAN", "program": "our DFT code", "energy_above_hull_meV_per_atom": 55, "magnetic_order": "none"}, "notes_on_the_results": {"notes": ["Within 1.5 eV of the Fermi level the density of states, per eV and atom and averaged over about 0.1 eV, is highest (2.02) at −0.80 eV. Within 1.5 eV of the Fermi level it is lowest (0.22) at +1.35 eV."]}, "run_times": {"this_property": ["Our DFT code, r²SCAN single point with density of states (10 atoms, 700 k-points, 4,693-point k-mesh for the density of states): 2.1 min on 16 vCPUs (Intel Xeon)."]}}